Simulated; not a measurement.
{"formula": "SiC", "crystal": "3C-SiC", "space_group": "F-43m", "property": "how much a point defect lowers the lattice thermal conductivity", "of": {"defect": "Re on C's site", "site": "4c (0.25, 0.25, 0.25)", "charge": 1, "unpaired_electrons": 2, "guest's_distance_from_that_site_in_r²SCAN_Å": 0.96, "masses_amu": {"Re": 186.2, "C": 12.0}, "1e20_per_cm3_as_percent_of_the_atoms": 0.1}, "series": ["Defects on C's site in 3C-SiC, at a charge of +1, as scatterers of heat", "Re on C's site in 3C-SiC, at each charge, as a scatterer of heat", "Re on C's site in different crystals, at a charge of +1, as a scatterer of heat"], "method": {"programs": "VASP 6.6.1 for the forces, phono3py 4.13 for three-phonon scattering and the Boltzmann equation, FourPhonon 1.3 for four-phonon scattering, and our own scripts for the sum over the three lowest branches, isotope scattering (by Tamura's formula), relaxations, force constants and T-matrix", "steps": ["The defect's spin and starting structure were taken from a separate search of ours in VASP, among several structures. By that search's energies in r²SCAN, set against HSE06's band edges, this is its stable charge for Fermi levels from 0.88 to 1.93 eV above the valence-band top, in a gap of 2.23 eV.", "It was relaxed in r²SCAN in supercells of 64 and 216 sites, and from r²SCAN's structure in HSE06 and in PBEsol in 64, each at that method's own lattice constants, in a uniform background charge, with its spin held. Since one k-point can distort a defect in the small supercell, r²SCAN relaxed it there with 4 symmetric ones, and the force that one alone then leaves was taken out of the other two methods' relaxations. Its distances and stretching constants are given for the large supercell in r²SCAN, and for the small one in the other two. ", "In each of those, force constants were calculated for the guest and its first neighbours, and for any far-moved or spin-bearing atoms and their neighbours, by moves of ±0.02 Å, with symmetry used for equivalent atoms. In r²SCAN's small supercell that was done for the nearest 20 atoms, out to about the second neighbours, and every method takes the outer ones' part from there. HSE06 and PBEsol take the change from the small supercell to the large one from r²SCAN. Further out, to about 8 Å, the change in the force constants comes from the defect's strain and the pure crystal's third-order constants.", "Each phonon's rate of scattering is the T-matrix's, which holds to all orders for one defect in an endless crystal (after Mingo and others, 2010). It's averaged over the defect's orientations, multiplied by the concentration, and added to the phonon's other rates. A rate that is given for a frequency is a weighted mean over the phonons within about 12% of it, each scaled to it as the fourth power (or within about 20% and as the square, for the pure crystal's). So near a sharp resonance it can be far from the rate at that very frequency. Mass and bonds interfere, so their separate parts don't add up to the whole. A resonance here is a frequency at which one scattering channel's phase shift rises through an odd multiple of π/2, where that channel scatters as strongly as it can. It may be sharp or very broad, and is counted only if the shift goes on by at least 0.1π before it falls back. The shifts are found with the crystal's spectrum smoothed over about 0.2% of its highest frequency, so a resonance that needs a sharper feature of that spectrum, such as a flat band's edge, isn't counted. In 200 tests on coarser grids of frequencies and wavevectors, 96% gave the same result within 3%. In the others the lowest resonance moved by up to 60%, or was found on only one grid.", "The pure crystal was relaxed in each method, at 0 K and with no thermal expansion. HSE06's was relaxed in r²SCAN with the hybrid's change in the forces and stress added, as found in a supercell of 64 atoms.", "Its harmonic force constants come from moving each atom by ±0.02 Å, in r²SCAN in a supercell of 216 atoms. HSE06's and PBEsol's are those, plus the method's own difference from r²SCAN in 64 atoms. Each supercell has one k-point, away from Γ, and a cutoff of 420 eV. The dipoles' long-range part has VASP's Born charges in PBEsol, and the electronic permittivity in r²SCAN from our DFT code. It's multiplied by 1.02 in HSE06 and 0.92 in PBEsol, as fitted to their distant force constants.", "Its third- and fourth-order constants were fitted to the forces in small, randomly shaken supercells, in r²SCAN and in PBEsol. HSE06 has no fit of its own. It takes r²SCAN's, with the third order multiplied by 1.02, the ratio of the two methods' cubic forces in one shaken supercell.", "The conductivity is the lattice's alone, with three-phonon, four-phonon and natural isotope scattering, and is a mean over directions unless one is named. Relaxation times were summed over a mesh of 29,791 wavevectors, except in the three lowest branches, which our own script summed over 6,000 distinct ones that crowd towards Γ. There the three- and four-phonon rates are interpolated, with the three-phonon ones near Γ calculated on meshes two and four times as fine. For longer waves than were calculated, both are taken to fall as the square of the frequency. What the full solution of the Boltzmann equation adds to the relaxation times' result was taken from a mesh of 9,261 wavevectors, and the tunnelling between branches was added."], "known_error": "This method missed our pass mark against measurements at 300 K. For 11 impurities that give few free carriers, r²SCAN's added thermal resistivity is typically off by a factor of 1.6, either way, where the mark was 1.5. The worst three are off by 2.5 to 3, and the conductivity itself typically by 22%. Of 21 pairs of their samples that differ clearly, 15 are in the right order. A twelfth impurity gave no result. It's much worse for dopants that give free carriers. For five in Si, 3C-SiC and GaN, the measured added resistivity is typically four times r²SCAN's, and can be far more, probably because the carriers' own scattering is left out. So these values aren't those of a crystal with that many free carriers. The change in the force constants is cut off beyond the nearest atoms, in every method alike. Against r²SCAN's own forces for a frozen sound wave, on ten dopants, that put the bonds' part of the scattering off by about 10% in the middle of the acoustic band, and by a typical factor of 1.5 (2.7 at worst) at the lowest frequencies tested, either way. Against published calculations of 12 defects, r²SCAN's added resistivity is within 40% for nine. For three shallow dopants it's about two to four times smaller than theirs, which we haven't explained."}, "results": {"r²SCAN": {"mean_conductivity_at_300_K_without_free_carriers_W_per_m_K": {"pure": 477, "1e17 per cm³": 471, "1e18 per cm³": 435, "1e19 per cm³": 310, "1e20 per cm³": 116, "1e21 per cm³": 25.8}, "defects_per_cm3_that_lower_it_by": {"a tenth": 1.2e+18, "half": 2.3e+19}, "with_1e20_defects_per_cm3": {"fall_at_300_K_percent": 76, "added_thermal_resistivity_at_300_K_m_K_per_kW": 6.5, "conductivity_at_300_K_with_part_of_the_scattering_W_per_m_K": {"the change of mass alone": 147, "the change of the bonds alone": 241}, "other_conductivities_W_per_m_K": {"at 200 K": {"pure": 921, "with_defects": 138}, "at 400 K": {"pure": 317, "with_defects": 101}, "at 600 K": {"pure": 190, "with_defects": 81.2}, "with boundaries that limit free paths to 20 nm, at 300 K": {"pure": 37.9, "with_defects": 26.1}, "with boundaries that limit free paths to 100 nm, at 300 K": {"pure": 115, "with_defects": 49.9}, "with boundaries that limit free paths to 1000 nm, at 300 K": {"pure": 282, "with_defects": 71.1}}, "below_which_half_of_the_heat_is_carried_by_relaxation_times_at_300_K": {"frequency_THz": {"pure": 5.7}, "free_path_nm": {"pure": 470}}, "mean_scattering_rates_of_phonons_at_300_K_per_ns": {"2 THz": {"by_the_defects": 5.3, "by_their_mass_alone": 4.1, "by_their_bonds_alone": 0.17, "in_the_pure_crystal": 1.9}, "3 THz": {"by_the_defects": 160, "by_their_mass_alone": 53, "by_their_bonds_alone": 0.98, "in_the_pure_crystal": 9.2}, "4 THz": {"by_the_defects": 620, "by_their_mass_alone": 760, "by_their_bonds_alone": 3.8, "in_the_pure_crystal": 8.1}, "6 THz": {"by_the_defects": 85, "by_their_mass_alone": 140, "by_their_bonds_alone": 40, "in_the_pure_crystal": 25}, "8 THz": {"by_the_defects": 170, "by_their_mass_alone": 66, "by_their_bonds_alone": 190, "in_the_pure_crystal": 28}, "12 THz": {"by_the_defects": 150, "by_their_mass_alone": 78, "by_their_bonds_alone": 140, "in_the_pure_crystal": 100}}}, "lowest_resonance": {"frequency_THz": 3.4}, "the_guest's_neighbours": [{"to": "3 Si", "distance_Å": 2.22, "stretching_constant_eV_per_Å2": 20.0}, {"to": "3 C", "distance_Å": 2.36, "stretching_constant_eV_per_Å2": 3.7}, {"to": "1 Si", "distance_Å": 2.63, "stretching_constant_eV_per_Å2": 1.8}], "C's_neighbours_in_the_pure_crystal": [{"to": "4 Si", "distance_Å": 1.89, "stretching_constant_eV_per_Å2": 10.0}], "principal_stiffnesses_against_moving_that_atom_alone_eV_per_Å2": {"Re": [14.4, 35.8, 35.8], "C in the pure crystal": [25.4, 25.4, 25.4]}}, "HSE06": {"mean_conductivity_at_300_K_without_free_carriers_W_per_m_K": {"pure": 517, "1e17 per cm³": 509, "1e18 per cm³": 467, "1e19 per cm³": 327, "1e20 per cm³": 119, "1e21 per cm³": 26.6}, "defects_per_cm3_that_lower_it_by": {"a tenth": 1e+18, "half": 2.1e+19}, "with_1e20_defects_per_cm3": {"fall_at_300_K_percent": 77, "added_thermal_resistivity_at_300_K_m_K_per_kW": 6.5, "conductivity_at_300_K_with_part_of_the_scattering_W_per_m_K": {"the change of mass alone": 153, "the change of the bonds alone": 251}, "other_conductivities_W_per_m_K": {"at 200 K": {"pure": 986, "with_defects": 141}, "at 400 K": {"pure": 344, "with_defects": 104}, "at 600 K": {"pure": 207, "with_defects": 84.3}, "with boundaries that limit free paths to 20 nm, at 300 K": {"pure": 39.1, "with_defects": 26.7}, "with boundaries that limit free paths to 100 nm, at 300 K": {"pure": 121, "with_defects": 51.2}, "with boundaries that limit free paths to 1000 nm, at 300 K": {"pure": 305, "with_defects": 72.7}}, "below_which_half_of_the_heat_is_carried_by_relaxation_times_at_300_K": {"frequency_THz": {"pure": 5.8}, "free_path_nm": {"pure": 510}}, "mean_scattering_rates_of_phonons_at_300_K_per_ns": {"2 THz": {"by_the_defects": 5.1, "by_their_mass_alone": 4.1, "by_their_bonds_alone": 0.17, "in_the_pure_crystal": 1.9}, "3 THz": {"by_the_defects": 120, "by_their_mass_alone": 53, "by_their_bonds_alone": 0.98, "in_the_pure_crystal": 8.5}, "4 THz": {"by_the_defects": 750, "by_their_mass_alone": 730, "by_their_bonds_alone": 3.9, "in_the_pure_crystal": 7.4}, "6 THz": {"by_the_defects": 94, "by_their_mass_alone": 140, "by_their_bonds_alone": 43, "in_the_pure_crystal": 22}, "8 THz": {"by_the_defects": 170, "by_their_mass_alone": 67, "by_their_bonds_alone": 190, "in_the_pure_crystal": 28}, "12 THz": {"by_the_defects": 150, "by_their_mass_alone": 78, "by_their_bonds_alone": 140, "in_the_pure_crystal": 91}}}, "lowest_resonance": {"frequency_THz": 3.6}, "the_guest's_neighbours": [{"to": "3 Si", "distance_Å": 2.21, "stretching_constant_eV_per_Å2": 20.5}, {"to": "3 C", "distance_Å": 2.34, "stretching_constant_eV_per_Å2": 4.7}, {"to": "1 Si"}], "C's_neighbours_in_the_pure_crystal": [{"to": "4 Si", "distance_Å": 1.88, "stretching_constant_eV_per_Å2": 10.5}], "principal_stiffnesses_against_moving_that_atom_alone_eV_per_Å2": {"Re": [15.8, 36.6, 36.6], "C in the pure crystal": [26.1, 26.1, 26.1]}}, "PBEsol": {"mean_conductivity_at_300_K_without_free_carriers_W_per_m_K": {"pure": 463, "1e17 per cm³": 456, "1e18 per cm³": 418, "1e19 per cm³": 293, "1e20 per cm³": 108, "1e21 per cm³": 24.5}, "defects_per_cm3_that_lower_it_by": {"a tenth": 1e+18, "half": 2.1e+19}, "with_1e20_defects_per_cm3": {"fall_at_300_K_percent": 77, "added_thermal_resistivity_at_300_K_m_K_per_kW": 7.1, "conductivity_at_300_K_with_part_of_the_scattering_W_per_m_K": {"the change of mass alone": 141, "the change of the bonds alone": 219}, "other_conductivities_W_per_m_K": {"at 200 K": {"pure": 892, "with_defects": 130}, "at 400 K": {"pure": 306, "with_defects": 93.9}, "at 600 K": {"pure": 182, "with_defects": 75.1}, "with boundaries that limit free paths to 20 nm, at 300 K": {"pure": 37.5, "with_defects": 25.5}, "with boundaries that limit free paths to 100 nm, at 300 K": {"pure": 113, "with_defects": 47.8}, "with boundaries that limit free paths to 1000 nm, at 300 K": {"pure": 279, "with_defects": 67.2}}, "below_which_half_of_the_heat_is_carried_by_relaxation_times_at_300_K": {"frequency_THz": {"pure": 5.5}, "free_path_nm": {"pure": 510}}, "mean_scattering_rates_of_phonons_at_300_K_per_ns": {"2 THz": {"by_the_defects": 6.4, "by_their_mass_alone": 5.0, "by_their_bonds_alone": 0.22, "in_the_pure_crystal": 2.6}, "3 THz": {"by_the_defects": 240, "by_their_mass_alone": 76, "by_their_bonds_alone": 1.3, "in_the_pure_crystal": 8.7}, "4 THz": {"by_the_defects": 500, "by_their_mass_alone": 800, "by_their_bonds_alone": 5.6, "in_the_pure_crystal": 7.2}, "6 THz": {"by_the_defects": 95, "by_their_mass_alone": 110, "by_their_bonds_alone": 74, "in_the_pure_crystal": 25}, "8 THz": {"by_the_defects": 180, "by_their_mass_alone": 66, "by_their_bonds_alone": 180, "in_the_pure_crystal": 32}, "12 THz": {"by_the_defects": 170, "by_their_mass_alone": 94, "by_their_bonds_alone": 150, "in_the_pure_crystal": 100}}}, "lowest_resonance": {"frequency_THz": 3.4}, "the_guest's_neighbours": [{"to": "3 Si", "distance_Å": 2.22, "stretching_constant_eV_per_Å2": 19.0}, {"to": "3 C", "distance_Å": 2.32, "stretching_constant_eV_per_Å2": 4.8}, {"to": "1 Si", "stretching_constant_eV_per_Å2": 0.9}], "C's_neighbours_in_the_pure_crystal": [{"to": "4 Si", "distance_Å": 1.89, "stretching_constant_eV_per_Å2": 10.1}], "principal_stiffnesses_against_moving_that_atom_alone_eV_per_Å2": {"Re": [14.0, 34.6, 34.6], "C in the pure crystal": [24.3, 24.3, 24.3]}}}, "structure": {"host": {"cell_in_Å": {"r²SCAN": {"a": 4.354}, "HSE06": {"a": 4.344}, "PBEsol": {"a": 4.358}}, "sites_in_r²SCAN": [["Si", "4a", 0.0, 0.0, 0.0], ["C", "4c", 0.25, 0.25, 0.25]], "starting_structure": "a measured one from the Crystallography Open Database"}, "the_guest's_place_in_r²SCAN_as_fractions_of_the_cell": [0.378, 0.122, 0.122], "nearby_atoms_in_r²SCAN_in_Å_from_the_guest_with_x_along_a_and_y_in_the_plane_of_a_and_b": [["Re", 0.0, 0.0, 0.0], ["Si", -2.01, -0.67, -0.67], ["Si", 0.67, 2.01, -0.67], ["Si", 0.67, -0.67, 2.01], ["C", 1.62, -1.62, 0.57], ["C", -0.57, -1.62, -1.62], ["C", 1.62, 0.57, -1.62], ["Si", -1.52, 1.52, 1.52], ["Si", 0.52, -2.75, -0.52], ["Si", 2.76, -0.52, -0.52], ["Si", 0.52, -0.52, -2.76], ["C", 1.71, 2.85, 0.57], ["C", -2.85, -1.7, 0.57], ["C", -2.85, 0.58, -1.71], ["C", -0.57, 2.85, -1.71], ["C", 1.71, 0.58, 2.85], ["C", -0.57, -1.7, 2.85]]}, "notes": {"on all the methods": ["These values are for this defect alone, spread at random, with no clusters or precipitates. The higher concentrations may be far more than the crystal can dissolve.", "A charged defect comes with free carriers or with other defects that balance its charge, and their own scattering is left out, as is any heat that carriers conduct. For a shallow dopant, the free carriers can scatter more than the dopant does.", "The charge's pull on the ions is included only within the supercell. In 16 tests in r²SCAN, carrying it on to 11 Å by Coulomb's law typically raised the added resistivity by about 10% (from −4 to +21%), so it's probably a little low here, unless other charges screen that pull. The rates at the lowest frequencies typically rose by half, and at most nearly threefold, while some others fell. In 56 more tests it moved the lowest resonance by over 10% in about a tenth, and at most by a factor of two.", "Scattering by the defect's spin, or by its hopping between equivalent distortions, is left out.", "In r²SCAN the guest has moved 1.0 Å off the site of the C that it replaces, so it isn't a plain substitution.", "Spin–orbit coupling is left out.", "In r²SCAN, the added resistivity at 1e20 per cm³ changes by 8.9% without the finest mesh of wavevectors, by relaxation times, and by 0.35% if the second neighbours' own force constants come from the strain alone.", "In the small supercell, one k-point leaves a force of up to 0.13 eV/Å in r²SCAN on the structure that was relaxed with several. So the defect feels its periodic images strongly there, and the other methods' differences from r²SCAN are less sure.", "The pure crystal's own force constants and scattering rates were calculated once beforehand, in 93 core-hours, which the runs below leave out.", "VASP prints its BRMIX warning once in a charged cell's first, rough run, since that starts from neutral atoms' density. That one is harmless."]}, "run_times": ["r²SCAN relaxation in VASP, 2 runs (64 to 216 atoms): 1,255 to 8,471 s each on 32 vCPUs (AMD EPYC).", "r²SCAN relaxation in VASP (64 atoms): 79 s on 16 vCPUs (AMD EPYC).", "r²SCAN force constants in VASP, 2 runs (64 atoms): 420 to 1,572 s each on 16 vCPUs (Intel Xeon).", "the change in the force constants, and the supercell's stability, 4 runs: 1 to 3 s each on 4 vCPUs (Intel Xeon).", "r²SCAN force constants in VASP, 5 runs (216 atoms): 6,109 to 13,643 s each on 32 vCPUs (AMD EPYC, Intel Xeon).", "the T-matrix, and the Boltzmann equation in phono3py, 3 runs: 308 to 355 s each on 16 vCPUs (Intel Xeon).", "the scattering's phase shifts, for any resonances, 3 runs: 60 to 73 s each on 16 vCPUs (AMD EPYC, Intel Xeon).", "HSE06 relaxation in VASP (64 atoms): 2,657 s on 16 vCPUs (AMD EPYC).", "HSE06 single point, with the orbitals' phases, in VASP (64 atoms): 1,078 s on 16 vCPUs (Intel Xeon).", "HSE06 force constants in VASP, 2 runs (64 atoms): 6,483 to 11,969 s each on 16 vCPUs (AMD EPYC, Intel Xeon).", "PBEsol relaxation in VASP (64 atoms): 99 s on 16 vCPUs (AMD EPYC).", "PBEsol force constants in VASP (64 atoms): 801 s on 16 vCPUs (AMD EPYC)."]}